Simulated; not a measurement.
{"formula": "C10H2Ag4O8", "space_group": "P2_1/c", "property": "electric field gradients and quadrupole couplings", "method": {"name": "r²SCAN+rVV10", "program": "dft", "known_error": "In our tests on 74 crystals, 83 quadrupole couplings of various elements lay typically 10% from the measured ones, and within 25% four times in five, though small ones can be far off."}, "notes": ["The gradients are for atoms at rest. Vzz is the tensor's principal value of largest size. A coupling is the size of eQVzz/h, for the isotope's tabulated quadrupole moment Q (Stone, IAEA, INDC(NDS)-0833, 2021). A site's number counts its element's sites in the structure's order.", "Our tests had no ²H. Where water or a CH₃, NH₃ or NH₄ group turns, a measured coupling is an average, and can be far smaller.", "The remaining notes are on the crystal's structure and ground state.", "r²SCAN+rVV10 puts Cu's and Ag's filled d levels too high, so such a compound's gap is typically 0.8 to 1.5 eV too narrow, and can close."], "caution": "Some of these results are doubtful; see the notes after them.", "values": {"sites": {"Ag1": {"Vzz_1e21_V_per_m2": 10.2, "asymmetry": 0.28}, "Ag2": {"Vzz_1e21_V_per_m2": -10.6, "asymmetry": 0.71}, "H": {"Vzz_1e21_V_per_m2": 2.7, "asymmetry": 0.08, "isotope": "2H", "quadrupole_coupling_size_MHz": 0.187, "highest_NQR_line_MHz": 0.144}, "C1": {"Vzz_1e21_V_per_m2": 3.68, "asymmetry": 0.45}, "C2": {"Vzz_1e21_V_per_m2": 3.75, "asymmetry": 0.31}, "C3": {"Vzz_1e21_V_per_m2": 2.13, "asymmetry": 0.6}, "C4": {"Vzz_1e21_V_per_m2": 2.6, "asymmetry": 0.39}, "C5": {"Vzz_1e21_V_per_m2": 3.13, "asymmetry": 0.22}, "O1": {"Vzz_1e21_V_per_m2": -10.7, "asymmetry": 0.78, "Vzz_axis": "at 86° to its shortest bond (to C)", "isotope": "17O", "quadrupole_coupling_size_MHz": 6.61, "highest_NQR_line_MHz": 1.81}, "O2": {"Vzz_1e21_V_per_m2": -13.2, "asymmetry": 0.47, "Vzz_axis": "at 84° to its shortest bond (to C)", "isotope": "17O", "quadrupole_coupling_size_MHz": 8.16, "highest_NQR_line_MHz": 2.35}, "O3": {"Vzz_1e21_V_per_m2": 9.85, "asymmetry": 0.9, "Vzz_axis": "towards a neighbouring C", "isotope": "17O", "quadrupole_coupling_size_MHz": 6.1, "highest_NQR_line_MHz": 1.64}, "O4": {"Vzz_1e21_V_per_m2": -11.1, "asymmetry": 0.74, "Vzz_axis": "at 83° to its shortest bond (to C)", "isotope": "17O", "quadrupole_coupling_size_MHz": 6.85, "highest_NQR_line_MHz": 1.89}}}, "structure": {"cell": {"a": 8.353, "b": 6.134, "c": 10.649, "beta": 87.43}, "sites": [["Ag", "4e", 0.0797, 0.0484, 0.2115], ["Ag", "4e", 0.1472, 0.6669, 0.0651], ["H", "4e", 0.379, 0.1948, 0.6247], ["C", "4e", 0.193, 0.1689, 0.9377], ["C", "4e", 0.3248, 0.6994, 0.3007], ["C", "4e", 0.3504, 0.0798, 0.9721], ["C", "4e", 0.4196, 0.5905, 0.3998], ["C", "4e", 0.4308, 0.1692, 0.0719], ["O", "4e", 0.1011, 0.2407, 0.5215], ["O", "4e", 0.1571, 0.1479, 0.8247], ["O", "4e", 0.2158, 0.6724, 0.8432], ["O", "4e", 0.357, 0.66, 0.1872]], "relaxed_in": "r²SCAN+rVV10", "starting_structure": "a measured one from the Crystallography Open Database"}, "ground_state": {"method": "r²SCAN+rVV10", "program": "dft", "energy_above_hull_meV_per_atom": 231, "magnetic_order": "none"}, "notes_on_the_results": {"notes": ["By Löwdin's projections, O1's p orbital along the axis of Vzz holds 1.80 electrons, and the two across it 1.53 each on average; O2's p orbital along the axis of Vzz holds 1.82 electrons, and the two across it 1.52 each on average; O4's p orbital along the axis of Vzz holds 1.78 electrons, and the two across it 1.52 each on average. These counts move charge from anions to cations, so they compare only between sites with like neighbours, and to about 0.03 electron. In our tests such counts followed large changes of a gradient, but not always those of about 10%.", "Where the asymmetry is near 1, Vzz's sign and axis say little.", "The remaining notes are on the crystal's structure and ground state.", "Its volume ends 5% smaller than in the measured structure from which it began."]}, "run_times": {"this_property": ["r²SCAN+rVV10 single point with electric field gradients (48 atoms, 72 k-points): 27 s on 16 vCPUs (AMD EPYC).", "r²SCAN+rVV10 single point (48 atoms, 72 k-points): 40 s on 16 vCPUs (AMD EPYC).", "Together these used 18 vCPU-minutes."]}}